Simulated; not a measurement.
{"formula": "YNi4Sn", "space_group": "F-43m", "property": "Bader charges", "method": {"name": "r²SCAN, with Bader's analysis of the density", "program": "our DFT code", "known_error": "In our tests on over 100 crystals, our DFT code's and VASP's mean charges of an element differed by 0.01 e in the median, and by about 0.3 e at most, in perchlorates, where our DFT code's match a calculation with all the electrons."}, "notes": ["A Bader charge is not an oxidation state: in a salt it's usually smaller, and in an alloy it also counts how the atoms share the space.", "Our own script averages the atoms' charges, and gives any maximum of the density on a bond between two like atoms of a non-metal or metalloid to those atoms.", "Electrons between the atoms, as in an electride, count as an atom's unless the density has a maximum there.", "The values leave out spin–orbit coupling."], "caution": "The crystal's structure or ground state is in some doubt; see the notes after the results.", "structure": {"cell": {"a": 6.997}, "sites": [["Y", "4a", 0, 0, 0], ["Ni", "16e", 0.6242, 0.6242, 0.6242], ["Sn", "4c", 0.25, 0.25, 0.25]], "relaxed_in": "r²SCAN", "starting_structure": "a calculated one from the Open Quantum Materials Database"}, "values": {"mean_charges_e": {"Y": 1.59, "Ni": -0.42, "Sn": 0.08}, "mean_basin_volumes_Å3": {"Y": 13.4, "Ni": 13.2, "Sn": 19.3}}, "ground_state": {"method": "r²SCAN", "program": "our DFT code", "energy_above_hull_meV_per_atom": 49, "magnetic_order": "none"}, "notes_on_the_results": {"notes": ["The remaining notes are on the crystal's structure and ground state.", "Another structure of this formula, one built by analogy with a form of YNi₄Si, in space group Cmmm, lies 30 meV per atom below the crystal."]}, "run_times": {"this_property": ["Our DFT code, r²SCAN single point with Bader charges (6 atoms, 1,024 k-points): 10 s on 4 vCPUs (AMD EPYC)."]}}